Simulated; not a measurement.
{"formula": "BeZnSn2As4", "space_group": "I-4", "property": "surface energy and band edges", "of": {"face": "(0 0 1)", "terminations": ["2 As, with BeSn at 1.38 Å beneath it as cut", "ZnSn, with 2 As at 1.51 Å beneath it as cut"]}, "method": {"name": "r²SCAN on a slab", "program": "dft"}, "notes": ["The cut breaks 6.1 Sn–As (2.61 Å) and 6.1 Zn–As (2.45 Å) bonds per nm², for the two new faces together.", "The slab's two sides differ, so its energy and stress are their means, and any pair of numbers is in the order of the terminations.", "The slab is bare and stoichiometric. A learned potential (PET-OMat) chose its cut.", "The values leave out spin–orbit coupling.", "The remaining notes are on the crystal's structure and ground state.", "With spin–orbit coupling a gap in r²SCAN is usually too narrow, so it needn't be nearer the real one than the gap without."], "caution": "Some of these results are doubtful; see the notes after them.", "values": {"mean_surface_energy_J_per_m2": null, "ionisation_energy_eV": null, "electron_affinity_eV": null}, "structure": {"cell": {"a": 5.73, "c": 11.554}, "sites": [["Be", "2a", 0, 0, 0], ["Zn", "2c", 0, 0.5, 0.25], ["Sn", "2b", 0, 0, 0.5], ["Sn", "2d", 0, 0.5, 0.75], ["As", "8g", 0.2119, 0.2362, 0.1197]], "relaxed_in": "r²SCAN", "starting_structure": "a calculated one from the Open Quantum Materials Database", "slab": {"atoms": 32, "thickness_A": 23.1, "surface_cell": {"a": 5.73, "b": 5.73, "gamma": 90.0}}}, "ground_state": {"method": "r²SCAN", "program": "dft", "energy_above_hull_meV_per_atom": 5, "magnetic_order": "none"}, "notes_on_the_results": {"notes": ["As cut, the slab has an electric field inside, from a polar cut or from charge that passes between its sides, and it wasn't relaxed. Another termination of this face needn't have one. Such a field tilts a slab's levels, and makes its energy depend on its thickness. So its figures are unreliable, and none is given as a value.", "The remaining notes are on the crystal's structure and ground state.", "At its size, the gap in r²SCAN is typically 20 to 40% too narrow, by our tests, and can be under half the real one."], "on_the_method": {"known_error": "None applies, since it gives no value."}}, "run_times": {"this_property": ["The learned potential PET-OMat, first guess at the structure, which DFT may not use (8 atoms): 14 s on 4 vCPUs (Intel Xeon).", "The learned potential PET-OMat, screening and relaxations of candidate slabs, 3 runs (at most 128 atoms): from 54 s (1 face) to 4.5 min (14 faces) on 16 vCPUs (Intel Xeon), summing to 6.4 min.", "r²SCAN single point, 28 runs: from 15 s (16 atoms, 84 k-points) to 9.2 min (112 atoms, 24 k-points, cell with vacuum) on 16 vCPUs (AMD EPYC), summing to 51 min.", "r²SCAN single point, 3 runs (8 atoms): from 19 s (168 k-points) to 22 s (150 k-points) on 4 vCPUs (AMD EPYC), summing to 60 s.", "r²SCAN relaxation in a fixed cell, 7 runs (cell with vacuum): from 53 s (48 atoms, 8 k-points, 5 steps) to 4.7 min (64 atoms, 24 k-points, 7 steps) on 16 vCPUs (AMD EPYC), summing to 16 min.", "r²SCAN single point with band energies, 2 runs (cell with vacuum): 2.3 min (56 atoms, 12 k-points, bands at 17 k-points) and 3.2 min (64 atoms, 15 k-points, bands at 22 k-points) on 16 vCPUs (AMD EPYC).", "r²SCAN single point with band energies, 2 runs (8 atoms, bands at 1 k-point): 6 s (75 k-points) and 8 s (5×5×5 k-mesh) on 4 vCPUs (AMD EPYC).", "HSE06 single point with band energies (8 atoms, 75 k-points, bands at 2 k-points): 22 s on 16 vCPUs (AMD EPYC).", "HSE06 single point, 3 runs (6 k-points, cell with vacuum): from 33 min (40 atoms) to 81 min (48 atoms) on 16 vCPUs (AMD EPYC), summing to 2.8 h.", "Together these used 66 vCPU-hours.", "These runs were for 6 cuts of its faces together."]}}